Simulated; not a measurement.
{"formula": "PbCl2", "space_group": "Pnma", "property": "orbital make-up of the electronic states", "method": {"name": "r²SCAN+rVV10, with Löwdin's projections of the states", "program": "our DFT code", "known_error": "In our tests on 61 crystals, our DFT code and VASP agreed within 0.05 eV on a centre and 1 point on a share nine times in ten, but another choice of orbitals often changes a share by 10 to 60% of itself, and typically moves a centre by 0.1 eV, or by 0.3 for an early metal's d and 0.7 for a metal's p."}, "notes": ["Our DFT code projects the states on free atoms' orbitals, made orthogonal by Löwdin's method, and our own script averages over energy, so counts and shares are approximate.", "A shell's centre is the mean energy of the middle 80% of its filled states, over all its element's atoms, and its marks are the means around their 10% and 90% points. Its count includes its share of the bonds, so a formally empty shell has one too.", "Energies are from the valence-band top, and states are counted down to −17 eV. A shell may have gaps between its marks, so its centre is a mean and needn't be a level. Weight in a distant band can pull a mark far out, and the centre too.", "The shares of the highest filled and the lowest empty state are means over any states that are degenerate with them. Those within 0.3 eV can differ, since a flatter band nearby can outweigh that state.", "The rest of the states lies in shells that aren't named, such as most elements' outer s, or in no orbital, as between the atoms.", "These states are calculated without spin–orbit coupling, which would split Pb 6p.", "The remaining notes are on the crystal's structure and ground state.", "Without spin–orbit coupling, the gap in r²SCAN+rVV10 of a halide of Tl or Pb is typically about 10% too narrow.", "With spin–orbit coupling a gap in r²SCAN+rVV10 is usually too narrow, so it needn't be nearer the real one than the gap without."], "caution": "The crystal's structure or ground state is in some doubt; see the notes after the results.", "structure": {"cell": {"a": 7.715, "b": 4.138, "c": 9.826}, "sites": [["Pb", "4c", 0.1866, 0.25, 0.1578], ["Cl", "4c", 0.001, 0.25, 0.6883], ["Cl", "4c", 0.3331, 0.25, 0.4469]], "relaxed_in": "r²SCAN+rVV10", "starting_structure": "a calculated one from the Materials Project"}, "values": {"filled_shells": {"Pb 6s": {"electrons_per_atom": 2.0, "centre_eV": -5.91, "lower_mark_eV": -7.3, "upper_mark_eV": -0.7}, "Pb 6p": {"electrons_per_atom": 1.2, "centre_eV": null, "lower_mark_eV": null, "upper_mark_eV": -1.5}, "Cl 3p": {"electrons_per_atom": 5.5, "centre_eV": -1.7, "lower_mark_eV": -3.6, "upper_mark_eV": -0.6}}, "shares_within_0.3_eV_of_the_valence_band_top_percent": {"Cl 3p": 79, "Pb 6s": 19, "Pb 6p": 1, "the rest": 1}, "shares_within_0.3_eV_of_the_conduction_band_bottom_percent": {"Pb 6p": 79, "Cl 3p": 8, "Pb 6s": 1, "the rest": 13}, "shares_of_the_highest_filled_state_percent": {"Cl 3p": 80, "Pb 6s": 19}, "shares_of_the_lowest_empty_state_percent": {"Pb 6p": 81, "Cl 3p": 6, "the rest": 12}}, "ground_state": {"method": "r²SCAN+rVV10", "program": "our DFT code", "energy_above_hull_meV_per_atom": 16, "magnetic_order": "none"}, "notes_on_the_results": {"notes": ["Part of Pb 6p lies far down, among the s bands, which pull its lower mark down to −14.2 eV, and can pull its centre too, which comes out at −4.51 eV, so neither is given as a value.", "The remaining notes are on the crystal's structure and ground state.", "The crystal's relaxation began in space group P2_1/c with 24 atoms in the primitive cell, and ended within 0.03 Å of the higher symmetry of space group Pnma.", "The crystal lies 16 meV per atom above another structure of this formula, a measured one (COD 9009195) in space group Pnma too but with its atoms arranged differently."]}, "run_times": {"this_property": ["Our DFT code, r²SCAN+rVV10 single point with density of states (12 atoms, 72 k-points, 588-point k-mesh for the density of states): 22 s on 16 vCPUs (AMD EPYC)."]}}